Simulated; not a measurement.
{"formula": "Sb2Se3", "space_group": "Pnma", "property": "point defect", "of": {"defect": "As on Se's site", "site": ["Se", "4c", 0.3721, 0.25, 0.5542]}, "method": {"name": "HSE06 supercell at one k-point, with the atoms relaxed from where r²SCAN+rVV10 left them after a search in PBEsol, and corrected for its size, with r²SCAN+rVV10's changes of energy in a larger supercell of 120 atoms", "program": "VASP 6.6.1, with our DFT code for the band gap and the permittivities, and pydefect 0.10.1 for the correction", "known_error": "Only two deep acceptors' levels were checked, which were 0.06 and 0.13 eV deeper than measured; those tests had no larger supercell and no relaxation in the hybrid."}, "notes": ["Only the nearest neighbours are listed, so longer bonds may be left out. An element's sites are numbered in the order in which the structure lists them.", "The remaining notes are on the crystal's structure and ground state.", "Without spin–orbit coupling, a narrow gap in r²SCAN+rVV10 of a compound of Sb, Te, Hg or Tl can be too wide as well as too narrow."], "values": {"host_band_gap_eV": 1.45, "stable_charges": [1, -1], "transition_levels": [{"charges": "+1/-1", "above_valence_band_eV": 0.68, "below_conduction_band_eV": 0.76}]}, "structure": {"cell": {"a": 12.011, "b": 3.989, "c": 11.603}, "sites": [["Sb", "4c", 0.0302, 0.25, 0.1709], ["Sb", "4c", 0.3552, 0.25, 0.9615], ["Se", "4c", 0.0531, 0.25, 0.6287], ["Se", "4c", 0.2104, 0.25, 0.306], ["Se", "4c", 0.3721, 0.25, 0.5542]], "relaxed_in": "r²SCAN+rVV10", "starting_structure": "a measured one from the Crystallography Open Database"}, "ground_state": {"method": "r²SCAN+rVV10", "program": "our DFT code", "energy_above_hull_meV_per_atom": 0, "magnetic_order": "none"}, "notes_on_the_results": {"notes": ["Charges from +1 to −1 were calculated, in a supercell of 60 atoms whose images lie 11.6 Å apart. There, at one mean-value k-point, away from Γ, VASP relaxed 40 defect structures with PBEsol, and then, with r²SCAN+rVV10, the best at each charge that the defect held. A relaxation stops, often at its first step in the second functional, once it is predicted to gain under 4 meV more in the first or 8 meV in the second, and that gain is counted. One that runs out of steps may have up to 50 meV left. The size correction (after Kumagai and Oba) uses a static permittivity of 13 to 111 by axis. Each of three sites of Se had its own search through the charges. The numbers here are for the site Se3, on which the defect costs least in r²SCAN+rVV10, to within 0.05 eV, at a charge of +1.", "VASP then relaxed the perfect cell and three of the defect's structures in HSE06, on the same lattice but without dispersion forces. The perfect cell's atoms moved by up to 0.05 Å, which gained 0.25 eV, and the defect's structures were given the same moves beforehand. The valence-band top is the perfect cell's highest level, moved by r²SCAN's step from its k-point to the true top. The gap of 1.45 eV is HSE06's by our DFT code on r²SCAN's structure, plus the 0.04 eV by which relaxing widened it at the cell's k-point. These values leave out spin–orbit coupling, which narrows the ground state's gap by 0.08 eV.", "With r²SCAN+rVV10, VASP also relaxed the states that are stable or nearly so in a larger supercell, of 120 atoms whose images lie 16.7 Å apart, and corrected them likewise. That changed their energies by −0.05 eV at +1, −0.02 eV at 0 and −0.01 eV at −1. HSE06 wasn't run in that cell, and its energies at those charges are given the same changes.", "As the Fermi level rises through the gap, the defect's charge goes from +1 to −1. (+1/−1) lies 0.68 eV above the valence-band top and 0.76 eV below the conduction-band bottom. It takes more than one electron at once (negative U), and there the charge 0 lies 0.31 eV higher.", "Counting from the valence-band top, the study from r²SCAN+rVV10's energies, in HSE06's gap of 1.41 eV on r²SCAN's structure, has (+1/−1) at 0.58 eV.", "At a charge of −1, it has 3 Sb at 2.67 to 2.78 Å, where Se had 2 Sb at 2.66 Å. At a charge of +1, it has 1 Se at 2.43 Å and 2 Sb at 2.63 to 2.78 Å, where Se had 2 Sb at 2.66 Å, and lies 0.6 Å off the site.", "The defect's own relaxation in HSE06 gained 0.03 eV at +1, 0.02 eV at 0 and 0.05 eV at −1.", "The following capture's numbers are only for information, and aren't settled, since one of its two states isn't counted as stable. At a charge of 0 the defect can capture an electron from the conduction-band bottom, which frees 1.07 eV. The atoms then move, by 6.9 amu^½ Å in mass-weighted distance, and give 0.49 eV to phonons, so the emission peaks at 0.59 eV. Of that relaxation, 0.10 eV is the correction for the cell's size, mostly for the ions' polarisation beyond it. The motion and its forces are only those within the cell. By the forces that set off that motion, the phonons' mean energy is 13 meV, and so the Huang–Rhys factor is 37. That makes the band 0.19 eV wide at half its height in the cold, and 0.38 eV at 300 K. The two states' parabolas cross 0.18 eV up, which is the classical barrier to capture without light. Any error in HSE06's gap passes into these energies. This capture is at the level (0/−1), 0.37 eV above the valence-band top and 1.07 eV below the conduction-band bottom. That isn't among the levels above, since the state at a charge of 0 misses being stable by 0.31 eV where it comes nearest. In that state, with one unpaired electron and 58% of the atoms' spin on one As, it has 2 Sb at 2.69 Å, where Se had 2 Sb at 2.66 Å.", "The levels on the other sites are only for information, and are from r²SCAN+rVV10's energies in the first supercell, counted from HSE06's valence-band top. On Se2 it costs 0.07 eV less in mid-gap, and has (+1/−1) at 0.41 eV. On Se1 it costs 0.01 eV less in mid-gap, and has (+1/−1) at 0.33 eV."]}, "run_times": {"this_property": ["Our DFT code, r²SCAN single point (20 atoms, 20 k-points): 16 s on 4 vCPUs (AMD EPYC).", "Our DFT code, r²SCAN single point (20 atoms, 84 k-points): 13 s on 16 vCPUs (AMD EPYC).", "Our DFT code, r²SCAN single point with band energies, 3 runs (20 atoms, 20 k-points): from 10 s (bands at 41 k-points) to 18 s (bands at 59 k-points) on 16 vCPUs (AMD EPYC), summing to 44 s.", "Our DFT code, r²SCAN single point with band energies (20 atoms, 32 k-points, bands at 4 k-points): 24 s on 4 vCPUs (AMD EPYC).", "Our DFT code, HSE06 single point with band energies (20 atoms, 32 k-points, bands at 4 k-points): 4.3 min on 32 vCPUs (AMD EPYC).", "Our DFT code, r²SCAN DFPT Γ-point phonons, permittivity and Born charges with their ground state (20 atoms, 40 k-points, 240-point k-mesh for the density and further k-points of its own for the field's response): 8.1 min on 16 vCPUs (AMD EPYC).", "Our DFT code, r²SCAN DFPT Γ-point phonons with their ground state (20 atoms, 162 k-points): 3.9 min on 16 vCPUs (AMD EPYC).", "pydefect, finite-size charge corrections, 42 runs: 2 to 3 s each on 4 vCPUs, summing to 1.9 min.", "Its runs, timed or not, include those on the perfect crystal, and the semilocal search for the defect's structures."]}}